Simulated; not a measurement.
{"formula": "ZnScCrO4", "space_group": "Imma", "property": "lattice thermal conductivity", "of": {"temperature_K": 600}, "method": {"name": "the phonons' Boltzmann equation with three-phonon, four-phonon and isotope scattering but none by spins, and wave-like tunnelling between branches, on forces from r²SCAN+U", "program": "The DFT code, phono3py 4.13 and FourPhonon 1.3, with our own scripts for the force constants", "known_error": "In our test of r²SCAN near 300 K on 44 crystals that are bonded in three dimensions, it lay typically 13% above single crystals' measured values and 50% above polycrystals', and one in ten was off by a factor of 2. None of those was a metal or a magnet, or held hydrogen."}, "notes": ["The conductivity is a mean over directions, for the perfect lattice as it is at 0 K, whether or not that survives to this temperature.", "The force constants were fitted to the forces in 50 randomly displaced supercells, with Born charges found by perturbation theory with PBEsol+U, on the crystal as relaxed in that, with a U of 2.8 eV on Cr.", "The forces are those of the antiferromagnetic state that was calculated, at 0 K. Heat that the spins carry is left out, and so is their scattering of phonons. That scattering would lower the lattice's part, above all where the spins are disordered. In our test at 300 K, MnF₂, MnO and MnTe, and NiO and Fe₂O₃ with a U, came out at 0.7 to 1.4 times their measured conductivities, but Cr₂O₃ at 3.4 times.", "The strongest bonds set the cubic forces' share, which says little of a loosely held atom.", "The carriers' medians are weighted by the heat that each mode carries, and that of the free path needn't be the product of the other two. These medians follow whichever modes still carry the heat, so more scattering can raise them.", "Branches are counted from the lowest at each wavevector.", "The phonons' mesh has 630 wavevectors, and a listed mode's share of the heat is that of all its equivalent wavevectors together. The modes nearest Γ also stand for the longer waves that the mesh misses, so their shares, and those of the lowest frequencies, depend on the mesh.", "Tunnelling between branches is in the conductivity, and is left out of the shares of the heat and of the medians.", "The crystal is taken as perfectly ordered, and any mixing of its elements on one kind of site, as in a solid solution, would usually lower the conductivity, and greatly if their masses differ widely.", "An element's sites are numbered in the order in which the structure lists them.", "The heat capacity and the diffusivity too are the vibrations' alone.", "Wavevectors q are in the reciprocal axes of the conventional cell.", "The remaining notes are on the crystal's structure and ground state.", "In our tests on oxides, the gap in r²SCAN with a U missed measured ones by 0.5 eV on average, and was about as often too wide as too narrow.", "r²SCAN+U can choose the wrong magnetic order, or give one to a crystal that really has none."], "structure": {"cell": {"a": 5.943, "b": 6.125, "c": 8.505}, "sites": [["Zn", "4e", 0, 0.25, 0.6229], ["Sc", "4a", 0, 0, 0], ["Cr", "4c", 0.25, 0.25, 0.25], ["O", "8h", 0, 0.0257, 0.2467], ["O", "8i", 0.2356, 0.25, 0.0149]], "relaxed_in": "r²SCAN+U (U = 1 eV on Cr)", "starting_structure": "a calculated one from the Alexandria database"}, "values": {"conductivity_W_per_m_K": 11, "conductivity_by_axis_W_per_m_K": {"a": 11, "b": 10, "c": 10}, "isotopically_pure_conductivity_W_per_m_K": 11, "conductivity_in_100_nm_grains_W_per_m_K": 6.2, "conductivity_by_axis_within_one_100_nm_grain_W_per_m_K": {"a": 6.0, "b": 6.5, "c": 6.0}, "frequency_below_which_heat_is_carried_in_100_nm_grains_cm-1": {"50%": 96, "90%": 247}, "percent_of_heat_by_the_lowest_three_branches_in_100_nm_grains": 68, "lattice_thermal_diffusivity_mm2_per_s": 3.0, "isochoric_heat_capacity_MJ_per_m3_K": 3.46, "heat_carriers": {"median_free_path_nm": 69, "median_speed_km_per_s": 3.8, "median_lifetime_ps": 16, "percent_of_heat_capacity_that_carries_half_the_heat": 0.48}, "frequency_below_which_heat_is_carried_cm-1": {"50%": 70, "90%": 217}, "percent_of_heat_by_frequency_cm-1": {"0 to 50": 31, "50 to 100": 41, "100 to 150": 10, "150 to 200": 4, "200 to 250": 9, "250 to 300": 2, "over 300": 4}, "percent_of_heat_by_branch": {"1": 29, "2": 35, "3": 18, "4": 1, "5": 0, "6": 0, "7 to 42": 17}, "modes_that_carry_the_most_heat": [{"branch": 2, "at": "q = (1/9, 0, 0)", "equivalent_wavevectors": 2, "frequency_cm-1": 27, "speed_km_per_s": 4.3, "lifetime_ps": 160, "percent_of_heat": 3.6}, {"branch": 3, "at": "q = (1/9, 0, 0)", "equivalent_wavevectors": 2, "frequency_cm-1": 46, "speed_km_per_s": 7.3, "lifetime_ps": 45, "percent_of_heat": 3.0}, {"branch": 2, "at": "q = (1/9, 1/7, 1/5)", "equivalent_wavevectors": 8, "frequency_cm-1": 54, "speed_km_per_s": 4.1, "lifetime_ps": 35, "percent_of_heat": 2.9}, {"branch": 1, "at": "q = (1/9, 1/7, 0)", "equivalent_wavevectors": 4, "frequency_cm-1": 42, "speed_km_per_s": 4.1, "lifetime_ps": 60, "percent_of_heat": 2.8}, {"branch": 2, "at": "q = (1/9, 1/7, 0)", "equivalent_wavevectors": 4, "frequency_cm-1": 43, "speed_km_per_s": 4.1, "lifetime_ps": 59, "percent_of_heat": 2.7}, {"branch": 2, "at": "q = (0, 1/7, 0)", "equivalent_wavevectors": 2, "frequency_cm-1": 34, "speed_km_per_s": 4.3, "lifetime_ps": 85, "percent_of_heat": 2.7}, {"branch": 2, "at": "q = (0, 0, 1/5)", "equivalent_wavevectors": 2, "frequency_cm-1": 34, "speed_km_per_s": 4.2, "lifetime_ps": 87, "percent_of_heat": 2.6}, {"branch": 1, "at": "q = (0, 0, 1/5)", "equivalent_wavevectors": 2, "frequency_cm-1": 33, "speed_km_per_s": 4.1, "lifetime_ps": 87, "percent_of_heat": 2.6}], "heat_capacity_weighted_anharmonic_linewidth_percent_of_frequency": 2.4, "cubic_forces_at_classical_thermal_displacements_percent_of_harmonic": 23, "four_phonon_percent_of_heat_carrying_phonons_scattering": 10, "tunnelling_percent_of_conductivity": 5}, "ground_state": {"method": "r²SCAN+U", "program": "dft", "energy_above_hull_meV_per_atom": 35, "magnetic_order": "antiferromagnetic"}, "notes_on_the_results": {"notes": ["The conductivity would be 10% higher without four-phonon scattering, and unchanged in the relaxation-time approximation.", "Our own correction for the longest sound waves, which phono3py's mesh samples poorly, gives 15% of the conductivity.", "The grains' walls are taken to scatter every phonon. The conductivity in grains includes 0.57 W/(m K) of tunnelling, which was calculated again with the walls' scattering added to the modes' widths. The values by axis within one grain include tunnelling.", "Tunnelling isn't calculated again for the mean values without four-phonon scattering and with one isotope of each element, but is held at 0.57 W/(m K).", "By the fitted force constants, the lowest optical mode at Γ is 145 cm⁻¹, with 55% of its kinetic energy on Sc, 19% on Cr, 14% on Zn and 13% on O (13% on O1); and the lowest mode of the waves that double the cell, at q = (0, 1/2, 1/2), is 99 cm⁻¹, moving the atoms mostly along a, with 27% of its kinetic energy on Zn, 25% on Sc, 24% on O (13% on O2 and 11% on O1) and 24% on Cr. A mode can be low because its atoms are heavy, so these shares needn't show which atom is held most loosely.", "A separate calculation of its harmonic spectrum, by frozen waves, found no imaginary mode at its own wavevectors."]}, "run_times": {"this_property": ["Drawing of randomly displaced supercells: 3 s on 4 vCPUs (AMD EPYC).", "r²SCAN+U single point, 54 runs (spin-polarised): from 16 s (84 atoms, 4 k-points) to 74 s (140 atoms, 6 k-points) on 16 vCPUs (AMD EPYC), summing to 31 min.", "PBEsol+U single point (28 atoms, 36 k-points, spin-polarised): 20 s on 4 vCPUs (AMD EPYC).", "PBEsol+U single point (28 atoms, 144 k-points, spin-polarised): 17 s on 16 vCPUs (AMD EPYC).", "PBEsol+U relaxation (28 atoms, 36 k-points, spin-polarised, 6 steps): 15 s on 16 vCPUs (AMD EPYC).", "PBEsol+U single point with band energies, 3 runs (28 atoms, 144 k-points, spin-polarised): from 23 s (bands at 24 k-points) to 30 s (bands at 72 k-points) on 16 vCPUs (AMD EPYC), summing to 78 s.", "PBEsol+U DFPT permittivity and Born charges with their ground state (28 atoms, 72 k-points, further k-points of its own for the field's response, spin-polarised): 80 s on 16 vCPUs (AMD EPYC).", "phono3py and FourPhonon, phonon Boltzmann transport with three-phonon scattering and randomly sampled four-phonon processes, after a fit of force constants to given forces (14 atoms, 630 three-phonon q-points): 3.8 min on 16 vCPUs (Intel Xeon).", "Together these used 10 vCPU-hours."]}}